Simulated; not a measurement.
{"formula": "Sr3Pt2Si2", "space_group": "Immm", "property": "electric field gradients and quadrupole couplings", "method": {"name": "r²SCAN", "program": "dft", "known_error": "These runs use's own PAW data, which differ from the ground state's."}, "notes": ["The gradients are for atoms at rest. Vzz is the tensor's principal value of largest size. A coupling is the size of eQVzz/h, for the isotope's tabulated quadrupole moment Q (Stone, IAEA, INDC(NDS)-0833, 2021). A site's number counts its element's sites in the structure's order.", "Spin–orbit coupling is left out, which can move the gradients at and beside Pt. In our tests it moved some heavy elements' by next to nothing, and Bi's in Bi₂Se₃ by over half.", "We haven't compared a gradient at Pt with measurement, so the known error doesn't cover it."], "caution": "Some of these results are doubtful; see the notes after them.", "values": {"sites": {"Sr1": {"Vzz_1e21_V_per_m2": -3.84, "asymmetry": 0.96, "isotope": "87Sr", "quadrupole_coupling_size_MHz": 28.3, "highest_NQR_line_MHz": 4.35}, "Sr2": {"Vzz_1e21_V_per_m2": -4.49, "asymmetry": 0.99, "isotope": "87Sr", "quadrupole_coupling_size_MHz": 33.1, "highest_NQR_line_MHz": 5.05}, "Pt": {"Vzz_1e21_V_per_m2": 16.1, "asymmetry": 0.99}, "Si": {"Vzz_1e21_V_per_m2": -1.22, "asymmetry": 0.84}}}, "structure": {"cell": {"a": 4.18, "b": 4.741, "c": 18.239}, "sites": [["Sr", "2a", 0, 0, 0], ["Sr", "4j", 0.5, 0, 0.1862], ["Pt", "4j", 0.5, 0, 0.3719], ["Si", "4i", 0, 0, 0.4332]], "relaxed_in": "r²SCAN", "starting_structure": "a calculated one from the Alexandria database"}, "ground_state": {"method": "r²SCAN", "program": "dft", "energy_above_hull_meV_per_atom": 115, "magnetic_order": "none"}, "notes_on_the_results": {"notes": ["By Löwdin's projections in the DFT code, Pt's d orbitals hold 9.09 electrons, and dxy + dx²−y² − (dxz + dyz)/2 − dz² is −0.13, with z along the axis of Vzz. These counts move charge from anions to cations, so they compare only between sites with like neighbours, and to about 0.03 electron. A positive imbalance makes Vzz more positive, but uneven p orbitals, which aren't counted, often outweigh it.", "The gradient at Pt is what is left of large parts that cancel.", "At Sr1, Sr2 and Si, a coarser mesh of k-points may change the gradient by up to a quarter, or by 0.04 × 10²¹ V/m² where it is small.", "Where the asymmetry is near 1, Vzz's sign and axis say little."]}, "run_times": {"this_property": ["r²SCAN single point with electric field gradients (7 atoms, 2,352 k-points): 55 s on 4 vCPUs (Intel Xeon).", "r²SCAN single point with electric field gradients on a coarser k-mesh as a check (7 atoms, 1,125 k-points): 70 s on 4 vCPUs (Intel Xeon).", "r²SCAN single point (7 atoms, 512 k-points): 36 s on 4 vCPUs (Intel Xeon).", "Together these used 11 vCPU-minutes."]}}